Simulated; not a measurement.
{"formula": "V2CrFe", "space_group": "P4/mmm", "property": "magnetic moments under pressure", "method": {"name": "r²SCAN, from cells of slightly less and more volume with the shape and atoms relaxed, at 0 K", "program": "dft", "known_error": "In our tests of r²SCAN on three strongly magnetic metals, the net moment's fall with pressure was within 12% of the measured one in two of them, but three times too small in YFe₂, and in 29 crystals whose d ln m/d ln V was 1 or more, another meta-GGA found no magnetic order in half, and typically differed by a factor of two in the rest."}, "notes": ["r²SCAN can give V, Cr or Mn moments that are too large, or that the real metal lacks, and may then make it far too soft. In one test, on ten metals in which a third or more of the atoms were of those elements and had at least 1 μB, three bulk moduli were 24 to 43% below the measured ones, and the rest within 18%.", "The remaining notes are on the crystal's structure and ground state.", "r²SCAN can give a metal moments that are too large, or that the real one lacks, and can choose the wrong order."], "structure": {"cell": {"a": 2.954, "c": 5.816}, "sites": [["V", "2g", 0, 0, 0.2502], ["Cr", "1c", 0.5, 0.5, 0], ["Fe", "1d", 0.5, 0.5, 0.5]], "relaxed_in": "r²SCAN", "starting_structure": "a calculated one from the Open Quantum Materials Database"}, "values": {"log_moment_slope_with_log_volume": 2.97, "hydrostatic_bulk_modulus_GPa": 122}, "ground_state": {"method": "r²SCAN", "program": "dft", "energy_above_hull_meV_per_atom": 0, "magnetic_order": "ferrimagnetic"}, "notes_on_the_results": {"notes": ["With 2% less and more volume (steps of 0.02 in ln V), and the shape and atoms relaxed, in the same magnetic order, the pressure changes by +2.55 and −2.35 GPa, which is a bulk modulus of 122 GPa. Each 1% of volume changes a by 0.34% and c by 0.33%.", "The integral of the spin density's size, which is 1.89 μB per atom, changes by −6.13% when squeezed and by +5.73% when stretched, so d ln m/d ln V is 2.97. The net moment changes by +0.021 and −0.020 μB per formula unit."]}, "run_times": {"this_property": ["r²SCAN relaxation in a fixed cell, 5 runs (4 atoms, 3,872 k-points, spin-polarised): from 11 s (1 step) to 21 s (3 steps) on 16 vCPUs, summing to 73 s."]}}